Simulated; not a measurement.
{"formula": "C13H10ClN3OS", "space_group": "P-1", "property": "band gap", "method": {"name": "HSE06, without phonons or spin–orbit coupling, but for the values that name the coupling", "program": "dft", "known_error": ""}, "notes": ["Coordinates of k are in the reciprocal axes of the conventional cell."], "values": {"band_gap_eV": 3.72, "gap_type": "direct", "valence_top_at": "zone-boundary point k = (−0.5, 0.5, 0.5)", "conduction_bottom_at": "zone-boundary point k = (−0.5, 0.5, 0.5)", "least_direct_gap_eV": 3.72, "band_gap_with_spin_orbit_eV": 3.72}, "structure": {"cell": {"a": 8.338, "b": 9.191, "c": 10.166, "alpha": 97.98, "beta": 112.2, "gamma": 113.33}, "sites": [["C", "2i", 0.0036, 0.0705, 0.3585], ["C", "2i", 0.0455, 0.2021, 0.7767], ["C", "2i", 0.0777, 0.7233, 0.2025], ["C", "2i", 0.1338, 0.635, 0.295], ["C", "2i", 0.1396, 0.7415, 0.0935], ["C", "2i", 0.2458, 0.7533, 0.7224], ["C", "2i", 0.2493, 0.5664, 0.2779], ["C", "2i", 0.2535, 0.6722, 0.0745], ["C", "2i", 0.2901, 0.9017, 0.6887], ["C", "2i", 0.3081, 0.5843, 0.1673], ["C", "2i", 0.3549, 0.6738, 0.7171], ["C", "2i", 0.4395, 0.963, 0.6485], ["C", "2i", 0.5037, 0.7451, 0.6778], ["H", "2i", 0.0883, 0.6224, 0.3817], ["H", "2i", 0.1294, 0.7038, 0.7534], ["H", "2i", 0.2198, 0.0192, 0.3519], ["H", "2i", 0.2764, 0.1215, 0.7595], ["H", "2i", 0.2921, 0.4989, 0.3512], ["H", "2i", 0.3003, 0.688, -0.0108], ["H", "2i", 0.3262, 0.5591, 0.7442], ["H", "2i", 0.397, 0.5304, 0.1521], ["H", "2i", 0.4059, 0.3116, 0.3275], ["H", "2i", 0.4753, 0.0774, 0.6198], ["O", "2i", 0.2269, 0.2844, 0.8356], ["N", "2i", 0.0673, 0.9626, 0.3169], ["N", "2i", 0.1941, 0.9945, 0.7018], ["N", "2i", 0.4553, 0.1138, 0.3563], ["S", "2i", 0.1717, 0.2652, 0.4798], ["Cl", "2i", 0.0774, 0.8579, 0.9827]], "relaxed_in": "r²SCAN+rVV10", "starting_structure": "a measured one from the Crystallography Open Database"}, "ground_state": {"method": "r²SCAN+rVV10", "program": "dft", "energy_above_hull_meV_per_atom": 263, "band_gap_eV": 2.89, "magnetic_order": "none"}, "notes_on_the_results": {"notes": ["The conduction bands are as low at the zone-boundary point k = (0.5, −0.5, 0), to within 0.01 eV.", "Spin–orbit coupling doesn't change the gap in r²SCAN on this structure, and so is taken not to change HSE06's.", "The remaining notes are on the crystal's structure and ground state.", "Its volume ends 7% smaller than in the measured structure from which it began. The calculation leaves out thermal and zero-point expansion."]}, "run_times": {"this_property": ["HSE06 single point with band energies (58 atoms, 18 k-points, bands at 6 k-points): 48 s on 32 vCPUs (Intel Xeon).", "r²SCAN single point, 2 runs (58 atoms): 19 s (3×3×3 k-mesh) and 35 s (80 k-points) on 16 vCPUs (Intel Xeon).", "r²SCAN single point with band energies, 3 runs (58 atoms, 3×3×3 k-mesh): from 22 s (bands at 15 k-points) to 50 s (bands at 97 k-points) on 16 vCPUs (Intel Xeon), summing to 98 s.", "r²SCAN+SOC single point with band energies (58 atoms, 3×3×3 k-mesh, with a search for the band edges over many further k-points): 21 s on 16 vCPUs (AMD EPYC).", "Together these used 72 vCPU-minutes.", "Of these, the runs added for a study of the band edges with spin–orbit coupling (methods run: r²SCAN, r²SCAN+SOC) used 46 vCPU-minutes.", "A calculation may also rest on runs that weren't added for it."]}}